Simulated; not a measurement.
{"formula": "NaGaH3BP2O10", "space_group": "C2/c", "property": "dielectric response", "method": {"name": "r²SCAN perturbation theory, at 0 K", "program": "dft", "known_error": "In our tests against measurements, in r²SCAN, electronic permittivities of main-group and closed-shell compounds were typically 4% too high (65 crystals), but no tested crystal was molecular or hydrogen-bonded."}, "notes": ["The indices and the reflectance, at normal incidence, hold well below the gap and above the vibrations, and the polarisability is by Clausius and Mossotti's relation. A single permittivity is a mean over directions, and the single index and the reflectance follow from the mean electronic permittivity. The principal indices are listed lowest first, and the birefringence is their spread.", "Tensors have x along a and y in the plane of a and b, and a Born tensor is that of the atom at its site's listed position, with a row for each direction of the field. An element's sites are numbered in the structure's order.", "The listed frequencies are harmonic, at Γ and transverse, with each degenerate set given once, and a negative one is imaginary. Stability away from Γ wasn't calculated.", "The remaining notes are on the crystal's structure and ground state.", "The gap in r²SCAN is typically 20 to 30% too narrow, by our tests."], "caution": "Some of these results are doubtful; see the notes after them.", "values": {"static_permittivity": null, "electronic_permittivity": 2.62, "ionic_permittivity": null, "refractive_index": 1.62, "principal_refractive_indices": [1.594, 1.621, 1.64], "birefringence": 0.045, "reflectance_below_the_gap": 0.056, "electronic_polarisability_Å3_per_formula_unit": 14.3, "static_permittivity_tensor": null, "electronic_permittivity_tensor": [[2.65, 0, -0.07], [0, 2.63, 0], [-0.07, 0, 2.58]], "born_charges_e": [{"site": "Na", "mean": 1.16, "tensor": [[1.24, 0, 0.03], [0, 1.13, 0], [0.02, 0, 1.11]]}, {"site": "Ga", "mean": 3.32, "tensor": [[2.91, -0.47, -0.28], [0.28, 3.44, -0.15], [0.02, 0, 3.62]]}, {"site": "H1", "mean": 1.05, "tensor": [[1.68, 0.64, -0.54], [1.07, 0.76, -0.4], [-1.1, -0.48, 0.69]]}, {"site": "H2", "mean": 0.59, "tensor": [[0.79, 0.24, -0.09], [0.22, 0.54, -0.02], [-0.05, -0.01, 0.44]]}, {"site": "B", "mean": 2.55, "tensor": [[2.81, 0, 0.27], [0, 2.4, 0], [0.29, 0, 2.43]]}, {"site": "P", "mean": 3.52, "tensor": [[3.33, -0.14, -0.15], [-0.39, 3.72, 0.06], [-0.21, 0.13, 3.5]]}, {"site": "O1", "mean": -1.43, "tensor": [[-1.4, 0.12, -0.14], [0.02, -1.29, 0.49], [-0.14, 0.47, -1.6]]}, {"site": "O2", "mean": -1.66, "tensor": [[-2.54, 0.48, -0.41], [0.54, -1.33, 0.05], [-0.47, 0.03, -1.12]]}, {"site": "O3", "mean": -1.73, "tensor": [[-1.77, -0.13, 0.27], [-0.35, -1.74, 0.67], [0.56, 0.68, -1.69]]}, {"site": "O4", "mean": -1.66, "tensor": [[-1.25, -0.06, 0.13], [-0.17, -2.33, 0.53], [0.12, 0.58, -1.39]]}, {"site": "O5", "mean": -1.66, "tensor": [[-1.48, 0.23, 0.64], [0.2, -1.42, -0.47], [0.58, -0.42, -2.07]]}], "infrared_active_frequencies_cm-1": [-563, -490, 122, 130, 141, 143, 148, 155, 171, 182, 189, 204, 207, 221, 224, 247, 258, 274, 296, 351, 351, 395, 406, 408, 410, 453, 485, 488, 520, 521, 548, 565, 597, 613, 620, 652, 656, 734, 879, 942, 958, 1011, 1039, 1039, 1099, 1100, 1120, 1162, 1163, 1214, 1214, 1245, 1299, 1518, 1522, 3547, 3554], "permittivity_that_each_adds": null, "other_optical_frequencies_cm-1": [118, 135, 140, 150, 166, 176, 179, 189, 197, 201, 234, 249, 300, 315, 319, 341, 364, 405, 422, 472, 476, 491, 496, 538, 554, 590, 603, 606, 611, 656, 660, 671, 741, 893, 942, 963, 1012, 1030, 1046, 1056, 1109, 1110, 1144, 1185, 1233, 1289, 3550, 3555], "highest_polar_longitudinal_frequency_cm-1": 3569}, "structure": {"cell": {"a": 10.395, "b": 8.114, "c": 9.074, "beta": 116.5}, "sites": [["Na", "4e", 0, 0.1351, 0.25], ["Ga", "4c", 0.25, 0.25, 0], ["H", "4d", 0.25, 0.25, 0.5], ["H", "8f", -0.0099, 0.3181, 0.9272], ["B", "4e", 0, 0.5298, 0.25], ["P", "8f", 0.2224, 0.0666, 0.6778], ["O", "8f", 0.0621, 0.3703, 0.9013], ["O", "8f", 0.1108, 0.4205, 0.2484], ["O", "8f", 0.1619, 0.1995, 0.5413], ["O", "8f", 0.1719, 0.1064, 0.11], ["O", "8f", 0.1743, 0.0983, 0.8105]], "relaxed_in": "r²SCAN", "starting_structure": "a measured one from the Crystallography Open Database"}, "ground_state": {"method": "r²SCAN", "program": "dft", "energy_above_hull_meV_per_atom": 0, "magnetic_order": "none"}, "notes_on_the_results": {"notes": ["The static permittivity is too unsure to count as a result. A vibration at Γ is imaginary, at 563i cm⁻¹, so in r²SCAN the crystal would distort, unless zero-point motion or heat holds it. The ions' response holds only at a minimum. Moving the atoms along the vibration at 563i cm⁻¹ would lower the space group to Cc. From the electrons and the real vibrations alone, the static permittivity would be 6.65 along b, and from 5.88 to 7.67 in the plane of a and c, with a mean of 6.73. That leaves out a polar vibration that came out imaginary or at zero, so a real crystal's value may be far higher for a field along that vibration's dipole.", "The lowest optical vibration's kinetic energy is 63% H, 20% P and 12% O, and the highest one's 94% H.", "By site, the lowest vibration's kinetic energy is 61% H1 and 20% P.", "A proton lies in a short hydrogen bond, which harmonic vibrations describe poorly.", "The structure's symmetry forbids piezoelectricity.", "The remaining notes are on the crystal's structure and ground state.", "Learned potentials relaxed some other structures of this formula and put them higher, and DFT didn't calculate them, so one may still be lower."]}, "run_times": {"this_property": ["r²SCAN DFPT Γ-point phonons, permittivity and Born charges with their ground state (36 atoms, 32 k-points, further k-points of its own for the field's response): 52 s on 16 vCPUs (AMD EPYC)."]}}